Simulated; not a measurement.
{"material": "I4/m Nb₅Te₄(100) on Im-3m Cr(110)", "family": "joints between two conductors", "design": {"substrate": "Cr", "film": "Nb5Te4", "fit": 1}, "method": "One abrupt interface between two stoichiometric slabs in vacuum, at 0 K, with the film strained to the substrate. Indices are on the axes of each space group's standard setting. Each crystal was relaxed beforehand in r²SCAN+rVV10 in VASP. The learned potential PET-MAD ranked its faces and endings, and with D3 chose the arrangement, and but for magnetic metals and some other magnets set the film's thinning and inner displacements and each slab's far face, which DFT holds as they are. r²SCAN+rVV10 in our DFT code (PAW, 480 eV, dipole correction) relaxed up to 6 Å on each side of the interface, and the same atoms of each slab alone, for up to three pairs of endings. The values are those of the pair with the highest work of separation less the cost of its two cuts, which is the potential's less what the bare slabs gain in DFT.", "check_against_measurements": {"summary": "The works were compared with published values for 30 pairs. The 6 pairs of solid elements, whose values rest on estimated surface energies, were 0.27 J/m² off (root mean square), but the 24 of a metal on a carbide, nitride or boride, mostly measured as liquid drops and then raised by 28% (the median by which the solid metals' calculated surface energies exceed their liquids' measured surface tensions), were 1.3 J/m² too high on average, and their differences hardly beat predicting none (1.15 against 1.26 J/m²). The work functions of 41 faces, nearly all of elements, were 0.31 eV off, and 0.11 eV too low on average. Works between other compounds, and the distance, are unchecked. About a fifth of the library was added after this comparison: most of its magnets, ordered alloys and semimetals, every crystal of over 24 atoms, and those with Pr, Nd or a noble gas.", "properties": {"work of separation": {"bar": "missed, with an error in a change of 1.18 J/m², against a bar of 0.45 and 1.44 for predicting no change", "least_change_taken_as_resolved": "1.45 J/m²"}, "contact potential": {"bar": "missed, with an error in a change of 0.41 eV, against a bar of 0.30 and 0.82 for predicting no change", "least_change_taken_as_resolved": "0.45 eV"}}}, "warnings": ["r²SCAN makes chromium's moments several times too large, and its real order is a spin-density wave, so these values needn't be real chromium's.", "Chromium's calculated lattice constant is 2.3% over the measured one, so the strains aren't real chromium's.", "Nothing tests how far the two crystals would react in time, or whether this interface could be grown. Other faces, endings or oxygen contents can give very different values."], "substrate": {"formula": "Cr", "space_group": "Im-3m", "lattice_lengths_A": [2.951, 2.951, 2.951], "face": "(110)", "cells_in_the_ending": 1, "outer_planes_before_relaxing": "Cr₂, Cr₂ at 2.1 Å", "space_group_note": "The group is that without the spins. The cell was relaxed in a magnetic order of lower symmetry.", "bare_work_function_eV": 4.78}, "film": {"formula": "Nb5Te4", "space_group": "I4/m", "lattice_lengths_A": [10.336, 10.336, 3.685], "face": "(100)", "cells_in_the_ending": 1, "outer_planes_before_relaxing": "Te, Nb at 1.0 Å, Nb at 1.7 Å, Te at 2.3 Å", "on_the_relaxed_bare_face": "each element's outermost atom lies at a depth of 0.0 Å for Te and 1.5 Å for Nb", "note": "The lattice lengths are the unstrained crystal's, and the bare levels the strained film's.", "bare_work_function_eV": 4.08}, "fit": "2 cells of Nb₅Te₄(100) on 6 of Cr(110), with [001] along [1-12], in 73.9 Å² and 126 atoms; the film is strained by −1.1% and −1.9% in the plane and +1.5% along its normal", "values": {"work_of_separation_J_per_m2": 1.21, "shortest_distance_across_A": 2.6, "contact_potential_eV": -0.7}, "standard_errors": {}, "definitions": {"work_of_separation_J_per_m2": "The energy to part the interface into two relaxed slabs, with the film still strained.", "shortest_distance_across_A": "The shortest distance between an atom of the substrate and one of the film.", "contact_potential_eV": "The film's work function less the substrate's, on the bare faces that join."}, "search": ["the learned potential PET-MAD, with D3's dispersion, relaxed 32 placings, and has a work of separation of 1.62 J/m² for this one", "Cr ends, before relaxing and in one cell of its face, in Cr₂, Cr₂ at 2.1 Å", "Nb₅Te₄ ends, before relaxing and in one cell of its face, in Te, Nb at 1.0 Å, Nb at 1.7 Å, Te at 2.3 Å", "the potential has no spin, and was given V in place of Cr", "in the search, magnetic Cr kept its bulk's structure throughout"], "other_endings": [], "bonding": "shortest distance across 2.60 Å (Te–Cr, the film's atom first); contacts within 1.17 times their covalent radii and 0.7 Å of both atoms' shortest: Te–Cr 8.1 per nm² at 2.60–3.13 Å, Nb–Cr 8.1 per nm² at 2.68–3.40 Å", "magnetism": ["bulk Cr is antiferromagnetic, with 2.7 µB on Cr, which came lowest from 3 collinear starts in VASP's r²SCAN before it was relaxed, by 293 meV for each magnetic atom; longer and non-collinear orders weren't tried, and the real crystal's may differ", "in our DFT code's spheres, which differ from VASP's, its magnetic atoms nearest the interface have 2.5 to 3.1 µB on Cr, against 3.0 µB on Cr at the bare face; inside the slab they have 2.5 µB on Cr", "Cr's cells are counted as magnetic ones, and its slab's moments needn't cancel", "with spins started as in the bulk, the joined cell has 0.6 µB, and its parts 0.0"], "moments_of_the_structures_atoms_bohr_magnetons": [3.01, -3.01, 2.53, -2.53, 2.5, -2.49, 2.47, -2.48, 2.51, -2.44, 2.62, -2.65, 3.01, -3.01, 2.53, -2.53, 2.5, -2.5, 2.5, -2.5, 2.52, -2.53, 3.0, -3.03, 3.01, -3.01, 2.53, -2.53, 2.49, -2.5, 2.49, -2.49, 2.46, -2.52, 3.06, -3.08, 3.01, -3.02, 2.53, -2.53, 2.5, -2.48, 2.48, -2.47, 2.44, -2.4, 2.73, -2.52, 3.01, -3.02, 2.53, -2.53, 2.5, -2.5, 2.5, -2.49, 2.54, -2.39, 2.78, -2.87, 3.01, -3.02, 2.53, -2.53, 2.49, -2.5, 2.48, -2.49, 2.45, -2.45, 2.79, -2.74, -0.0, -0.0, -0.0, 0.0, 0.0, -0.0, -0.01, 0.0, 0.0, -0.0, -0.0, 0.01, 0.0, -0.0, -0.0, -0.01, -0.01, 0.0, 0.0, 0.01, 0.06, 0.0, 0.04, 0.01, -0.0, -0.14, 0.01, -0.0, 0.0, -0.0, 0.0, -0.0, -0.0, 0.0, -0.0, 0.0, -0.0, 0.0, 0.0, 0.0, -0.0, 0.0, 0.02, 0.02, 0.0, -0.0, -0.02, -0.06, -0.0, -0.0, 0.01, 0.04, 0.16, -0.01], "structure": {"cell_A": [[5.902, 4.173, 0.0], [-5.902, 8.346, 0.0], [0.0, 0.0, 43.2]], "symbols": "Cr Cr Cr Cr Cr Cr Cr Cr Cr Cr Cr Cr Cr Cr Cr Cr Cr Cr Cr Cr Cr Cr Cr Cr Cr Cr Cr Cr Cr Cr Cr Cr Cr Cr Cr Cr Cr Cr Cr Cr Cr Cr Cr Cr Cr Cr Cr Cr Cr Cr Cr Cr Cr Cr Cr Cr Cr Cr Cr Cr Cr Cr Cr Cr Cr Cr Cr Cr Cr Cr Cr Cr Te Nb Nb Te Nb Te Nb Nb Te Te Nb Nb Te Nb Te Nb Nb Te Te Nb Nb Te Nb Te Nb Nb Te Te Nb Nb Te Nb Te Nb Nb Te Te Nb Nb Te Nb Te Nb Nb Te Te Nb Nb Te Nb Te Nb Nb Te", "substrate_atoms": 72, "positions_from_the_learned_potential_A": [[-2.95, 6.26, 7.03], [-1.48, 4.17, 7.03], [-2.95, 4.17, 9.11], [-1.48, 6.26, 9.11], [-2.95, 6.26, 11.2], [-1.48, 4.17, 11.2], [-2.95, 4.17, 13.29], [-1.48, 6.26, 13.29], [-2.95, 6.26, 15.37], [-1.48, 4.17, 15.37], [-2.95, 4.17, 17.46], [-1.48, 6.26, 17.46], [2.95, 2.09, 7.03], [-1.48, 8.35, 7.03], [-2.95, 8.35, 9.11], [-1.48, 10.43, 9.11], [2.95, 2.09, 11.2], [-1.48, 8.35, 11.2], [-2.95, 8.35, 13.29], [-1.48, 10.43, 13.29], [2.95, 2.09, 15.37], [-1.48, 8.35, 15.37], [-2.95, 8.35, 17.46], [-1.48, 10.43, 17.46], [0.0, 2.09, 7.03], [-4.43, 8.35, 7.03], [0.0, 0.0, 9.11], [1.48, 2.09, 9.11], [0.0, 2.09, 11.2], [-4.43, 8.35, 11.2], [0.0, 0.0, 13.29], [1.48, 2.09, 13.29], [0.0, 2.09, 15.37], [-4.43, 8.35, 15.37], [0.0, 0.0, 17.46], [1.48, 2.09, 17.46], [0.0, 6.26, 7.03], [1.48, 4.17, 7.03], [0.0, 4.17, 9.11], [1.48, 6.26, 9.11], [0.0, 6.26, 11.2], [1.48, 4.17, 11.2], [0.0, 4.17, 13.29], [1.48, 6.26, 13.29], [0.0, 6.26, 15.37], [1.48, 4.17, 15.37], [0.0, 4.17, 17.46], [1.48, 6.26, 17.46], [-0.0, 10.43, 7.03], [1.48, 8.35, 7.03], [0.0, 8.35, 9.11], [-4.43, 6.26, 9.11], [-0.0, 10.43, 11.2], [1.48, 8.35, 11.2], [0.0, 8.35, 13.29], [-4.43, 6.26, 13.29], [-0.0, 10.43, 15.37], [1.48, 8.35, 15.37], [0.0, 8.35, 17.46], [-4.43, 6.26, 17.46], [2.95, 6.26, 7.03], [4.43, 4.17, 7.03], [2.95, 4.17, 9.11], [4.43, 6.26, 9.11], [2.95, 6.26, 11.2], [4.43, 4.17, 11.2], [2.95, 4.17, 13.29], [4.43, 6.26, 13.29], [2.95, 6.26, 15.37], [4.43, 4.17, 15.37], [2.95, 4.17, 17.46], [4.43, 6.26, 17.46], [-2.18, 4.66, 36.17], [3.2, 6.43, 34.58], [1.77, 8.45, 34.04], [-0.09, 1.69, 33.49], [-1.7, 3.98, 32.56], [-3.41, 6.39, 32.24], [3.84, 5.53, 31.45], [1.95, 8.2, 30.74], [-0.59, 11.76, 30.51], [-1.36, 3.5, 29.72], [-3.94, 7.11, 29.48], [3.09, 3.42, 28.75], [1.46, 8.87, 28.1], [-0.24, 11.28, 27.49], [3.96, 5.34, 26.87], [-3.56, 6.62, 26.23], [3.46, 2.93, 25.49], [-2.13, 4.58, 25.08], [0.1, 10.77, 24.5], [3.69, 6.16, 24.07], [1.45, 8.7, 23.32], [0.32, 1.1, 22.72], [1.2, 6.14, 22.24], [-0.7, 8.84, 21.38], [3.95, 5.81, 21.34], [1.67, 8.01, 20.06], [1.91, 5.04, 19.67], [0.77, 6.74, 36.17], [0.25, 4.34, 34.58], [-1.18, 6.37, 34.04], [2.86, 3.78, 33.49], [1.25, 6.07, 32.56], [-0.46, 8.48, 32.24], [0.89, 3.45, 31.45], [-1.0, 6.11, 30.74], [-3.54, 9.67, 30.51], [1.6, 5.59, 29.72], [-0.98, 9.2, 29.48], [0.14, 1.33, 28.75], [-1.49, 6.79, 28.1], [-3.19, 9.2, 27.49], [1.01, 3.25, 26.87], [-0.61, 8.71, 26.23], [0.51, 0.84, 25.49], [0.93, 6.52, 25.1], [-2.81, 8.71, 24.49], [0.35, 3.81, 24.08], [-1.3, 6.75, 23.33], [2.96, 3.63, 22.82], [-1.91, 4.23, 22.23], [-3.46, 6.48, 21.23], [0.53, 3.44, 21.38], [-0.62, 6.35, 20.01], [-1.52, 3.72, 19.54]], "relaxed_positions_A": [[-2.95, 6.26, 7.03], [-1.48, 4.17, 7.03], [-2.95, 4.17, 9.11], [-1.48, 6.26, 9.11], [-2.95, 6.26, 11.2], [-1.48, 4.17, 11.2], [-2.96, 4.18, 13.28], [-1.48, 6.27, 13.28], [-2.96, 6.26, 15.38], [-1.47, 4.18, 15.33], [-2.98, 4.18, 17.38], [-1.47, 6.26, 17.42], [2.95, 2.09, 7.03], [-1.48, 8.35, 7.03], [-2.95, 8.35, 9.11], [-1.48, 10.43, 9.11], [2.95, 2.09, 11.2], [-1.48, 8.35, 11.2], [-2.95, 8.34, 13.3], [-1.47, 10.42, 13.3], [2.96, 2.06, 15.4], [-1.48, 8.34, 15.4], [-2.9, 8.29, 17.57], [-1.46, 10.41, 17.53], [0.0, 2.09, 7.03], [-4.43, 8.35, 7.03], [0.0, 0.0, 9.11], [1.48, 2.09, 9.11], [0.0, 2.09, 11.2], [-4.43, 8.35, 11.2], [0.01, -0.01, 13.3], [1.48, 2.07, 13.29], [0.01, 2.08, 15.36], [-4.42, 8.32, 15.43], [0.02, -0.03, 17.49], [1.49, 2.07, 17.48], [0.0, 6.26, 7.03], [1.48, 4.17, 7.03], [0.0, 4.17, 9.11], [1.48, 6.26, 9.11], [0.0, 6.26, 11.2], [1.48, 4.17, 11.2], [0.0, 4.17, 13.27], [1.48, 6.27, 13.28], [-0.0, 6.28, 15.35], [1.48, 4.18, 15.34], [0.0, 4.22, 17.34], [1.45, 6.32, 17.4], [0.0, 10.43, 7.03], [1.48, 8.35, 7.03], [0.0, 8.35, 9.11], [-4.43, 6.26, 9.11], [0.0, 10.43, 11.2], [1.48, 8.35, 11.2], [-0.0, 8.35, 13.29], [-4.43, 6.26, 13.3], [0.01, 10.4, 15.43], [1.46, 8.35, 15.38], [0.02, 8.3, 17.59], [-4.41, 6.18, 17.63], [2.95, 6.26, 7.03], [4.43, 4.17, 7.03], [2.95, 4.17, 9.11], [4.43, 6.26, 9.11], [2.95, 6.26, 11.2], [4.43, 4.17, 11.2], [2.96, 4.16, 13.28], [4.43, 6.25, 13.28], [2.95, 6.26, 15.33], [4.44, 4.15, 15.36], [2.95, 4.15, 17.35], [4.44, 6.19, 17.34], [-2.22, 4.71, 36.19], [3.16, 6.49, 34.6], [1.73, 8.51, 34.06], [-0.13, 1.75, 33.5], [-1.74, 4.04, 32.57], [-3.45, 6.45, 32.25], [3.8, 5.59, 31.47], [1.91, 8.26, 30.76], [-0.63, 11.81, 30.53], [-1.4, 3.56, 29.74], [-3.98, 7.17, 29.5], [3.05, 3.47, 28.77], [1.42, 8.93, 28.12], [-0.28, 11.34, 27.51], [3.92, 5.4, 26.89], [-3.6, 6.68, 26.25], [3.42, 2.98, 25.51], [-2.16, 4.61, 25.11], [0.08, 10.83, 24.5], [3.57, 6.17, 24.13], [1.45, 8.74, 23.38], [0.3, 1.15, 22.7], [1.09, 6.26, 22.24], [-0.66, 8.76, 21.38], [3.88, 5.92, 21.44], [1.71, 8.0, 20.08], [1.96, 5.08, 19.63], [0.73, 6.8, 36.19], [0.21, 4.4, 34.6], [-1.22, 6.43, 34.06], [2.82, 3.84, 33.5], [1.21, 6.13, 32.57], [-0.5, 8.54, 32.25], [0.85, 3.5, 31.47], [-1.04, 6.17, 30.76], [-3.58, 9.73, 30.53], [1.55, 5.64, 29.74], [-1.03, 9.26, 29.5], [0.09, 1.39, 28.77], [-1.53, 6.84, 28.12], [-3.23, 9.25, 27.51], [0.97, 3.31, 26.89], [-0.65, 8.77, 26.25], [0.47, 0.9, 25.51], [0.86, 6.59, 25.15], [-2.85, 8.76, 24.5], [0.37, 3.9, 24.1], [-1.36, 6.78, 23.39], [2.95, 3.66, 22.85], [-1.92, 4.29, 22.23], [-3.45, 6.49, 21.04], [0.51, 3.53, 21.43], [-0.65, 6.3, 19.97], [-1.46, 3.6, 19.46]], "largest_force_eV_per_A": 0.037}, "run_times": ["structure search with the learned potential PET-MAD and D3 (126 atoms): 149 s on 16 vCPUs (AMD EPYC).", "r²SCAN+rVV10 relaxation of a slab in our DFT code, 3 runs (54 to 126 atoms): 42 to 1,638 s each on 16 vCPUs (Intel Xeon).", "r²SCAN+rVV10 single point of a slab in our DFT code (126 atoms): 462 s on 60 vCPUs (AMD EPYC).", "r²SCAN+rVV10 single point of a slab in our DFT code, 2 runs (54 to 72 atoms): 94 to 103 s each on 16 vCPUs (Intel Xeon)."]}